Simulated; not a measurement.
{"formula": "NiCu3Au4", "space_group": "Pmmm", "property": "optical response and colour of a metal", "method": {"name": "r²SCAN", "program": "dft", "known_error": "In our tests on 21 metals, its reflectance near 633 nm missed the measured one by 4 percentage points in the median, but by 19 to 28 in copper, TiN and AuAl₂, and in an earlier test by 38 in VN."}, "notes": ["The spectrum is that of independent particles, without local fields or spin–orbit coupling. The free electrons' damping isn't calculated, but taken as 0.1 eV. The transitions between bands are smeared by 0.1 eV, and their lifetimes, which would smooth peaks and dips, are left out.", "A reflectance is a flat surface's at normal incidence, and the colour is that of its mirror reflection in daylight. They and ε are means over polarisations. The film is free-standing and has that mean ε, and the sunlight is AM1.5G. The sphere is far smaller than the wavelength, and a value for a range is a mean over photon energy.", "r²SCAN puts the filled d bands of Cu and Au too high, so any transitions from them begin too low, in a true metal by some tenths of an eV.", "The lowest plasmon is taken as the first energy at which ε₁ rises through zero with an ε₂ under 2, or under 5 if that zero is sharp."], "structure": {"cell": {"a": 3.405, "b": 4.105, "c": 8.214}, "sites": [["Ni", "1a", 0, 0, 0], ["Cu", "1c", 0, 0, 0.5], ["Cu", "2r", 0, 0.5, 0.247], ["Au", "1f", 0.5, 0.5, 0], ["Au", "1h", 0.5, 0.5, 0.5], ["Au", "2s", 0.5, 0, 0.2481]], "relaxed_in": "r²SCAN", "starting_structure": "a calculated one from the Alexandria database"}, "values": {"unscreened_plasma_energy_of_free_electrons_eV": 6.8, "least_unscreened_plasma_energy_over_polarisations_eV": 6.68, "polarisation_of_plasmon_and_onset": "none, as they are those of the mean ε", "lowest_plasmon_eV": null, "interband_onset_eV": null, "reflectance_percent": {"450 nm": 56, "550 nm": 65, "633 nm": 71, "650 nm": 72}, "permittivity_at_633_nm": {"ε1": -13, "ε2": 13}, "interband_ε2": {"0.5 eV": 58, "0.75 eV": 29, "1 eV": 27, "1.25 eV": 24, "1.5 eV": 19, "2 eV": 12, "3 eV": 7.9, "5 eV": 5.1}, "plasmonic_quality_−ε1/ε2_at_633_nm": 0.99, "colour_CIELAB": {"L*": 85, "a*": 1, "b*": 8, "C*": 8}, "sunlight_absorbed_by_an_opaque_piece_percent": 27, "daylight_through_a_10_nm_film_percent": 32, "width_of_hyperbolic_range_eV": 0.0, "absorption_of_a_small_sphere_in_water_um2_per_um3": {"400 to 700 nm": 23, "700 to 1350 nm": 3.5}, "mean_interband_ε2_from_800_to_2500_nm": 28}, "ground_state": {"method": "r²SCAN", "program": "dft", "energy_above_hull_meV_per_atom": 36, "magnetic_order": "none"}, "notes_on_the_results": {"notes": ["The free electrons' plasma energy is 6.80 eV (6.7 along a, 7.0 along b and 6.7 along c). The mean ε₁ first rises through zero at 5.60 eV, but with an ε₂ of 4.6 that is too damped to count as a plasmon. With such a loss a zero counts only if its width is under a fifth of its energy, and this one's width is more than that energy. The mean ε has no plasmon up to 24 eV.", "The mean ε₂ of the transitions between bands is already over 1 at 0.3 eV, the lowest energy that is looked at, so no onset is given.", "The absorption of a small sphere of it in water has no strong, clear peak between 0.5 and 5 eV, but rises to 80 μm² per μm³ by 5 eV. The sphere's plasmon needs ε₁ near −3.5 and a small ε₂.", "From 5.93 eV to 7.18 eV, ε₁ is negative for one polarisation and positive for another, and that is the widest of several such stretches. But to count as hyperbolic it has to be larger in size than ε₂ in both, and no such range is 0.05 eV wide. Within that stretch it comes nearest at 6.84 eV, where ε is 0.22 + 4.3i along a, −0.24 + 4.2i along b and −0.21 + 4.1i along c."]}, "run_times": {"this_property": ["r²SCAN single point with independent-particle optics (8 atoms, 504 k-points, 252-point k-mesh for the optics, 119 bands, k·p interpolation between the k-points): 1.7 min on 4 vCPUs (AMD EPYC)."]}}